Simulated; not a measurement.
{"formula": "C18H9BBrF2N3", "space_group": "P-1", "property": "relaxed structure and formation energy", "method": {"name": "r²SCAN+rVV10", "program": "dft", "known_error": "On molecular and organic crystals with hydrogen in our tests, none with a Hubbard U, it put 14 formation energies 0.1 eV per atom below their measured enthalpies, and made volumes 5% too small, on average. Its competing phases and elements may have used any of our builds. Put on one zero, their energies agreed within 0.13 meV per atom in nine of ten, but about one magnetic run in fifty ended in another state."}, "notes": ["The hull is built from a list of measured and predicted phases of these elements, in the same method. Most of those were relaxed by a learned potential and then loosely by DFT, which in a few left the potential's cell as it was.", "The formation energy leaves out zero-point energy, which matters with so much hydrogen.", "The cohesive energy is relative to free atoms, and not to free molecules.", "An organic compound can lie far above the hull and still keep, since its bonds change only over high barriers.", "The groups are judged by their atoms' distances, and leave out bonds to metals.", "A label such as C1 counts that element's sites, in the structure's order.", "Our list of phases has no other structure of this formula, so none was compared."], "caution": "Some of these results are doubtful; see the notes after them.", "structure": {"cell": {"a": 9.139, "b": 9.252, "c": 9.836, "alpha": 86.5, "beta": 72.33, "gamma": 63.81}, "sites": [["C", "2i", 0.0342, 0.1534, 0.4049], ["C", "2i", 0.0484, 0.6418, 0.893], ["C", "2i", 0.071, 0.5409, 0.7807], ["C", "2i", 0.0685, 0.1731, 0.9168], ["C", "2i", 0.0809, 0.4516, 0.2341], ["C", "2i", 0.1071, 0.9843, 0.7282], ["C", "2i", 0.1108, 0.2519, 0.0132], ["C", "2i", 0.1344, 0.028, 0.3003], ["C", "2i", 0.1436, 0.7885, 0.5547], ["C", "2i", 0.1748, 0.0558, 0.8032], ["C", "2i", 0.1809, 0.6532, 0.9274], ["C", "2i", 0.2136, 0.8566, 0.6212], ["C", "2i", 0.2389, 0.3469, 0.1423], ["C", "2i", 0.2447, 0.4486, 0.6981], ["C", "2i", 0.2584, 0.2442, 0.0312], ["C", "2i", 0.3486, 0.5576, 0.8492], ["C", "2i", 0.3533, 0.0024, 0.7625], ["C", "2i", 0.377, 0.4554, 0.7331], ["H", "2i", 0.075, 0.5272, 0.3175], ["H", "2i", 0.0945, 0.2038, 0.4538], ["H", "2i", 0.2251, 0.6906, 0.4713], ["H", "2i", 0.2728, 0.978, 0.2648], ["H", "2i", 0.351, 0.8132, 0.5928], ["H", "2i", 0.3538, 0.3416, 0.1568], ["H", "2i", 0.3858, 0.1642, 0.9641], ["H", "2i", 0.457, 0.5572, 0.8726], ["H", "2i", 0.508, 0.3803, 0.6698], ["B", "2i", 0.2, 0.8033, 0.1316], ["N", "2i", 0.0664, 0.9595, 0.2357], ["N", "2i", 0.1056, 0.7681, 0.0445], ["N", "2i", 0.5002, 0.9601, 0.7265], ["Br", "2i", 0.2968, 0.3193, 0.5317], ["F", "2i", 0.2601, 0.6772, 0.217], ["F", "2i", 0.3356, 0.829, 0.0446]], "relaxed_in": "r²SCAN+rVV10", "before_relaxation": {"source": "a measured one from the Crystallography Open Database", "space_group": "P-1", "cell": {"a": 9.179, "b": 9.555, "c": 9.984, "alpha": 87.6, "beta": 71.44, "gamma": 65.18}, "sites": [["C", "2i", 0.0348, 0.149, 0.4002], ["C", "2i", 0.0463, 0.6451, 0.8959], ["C", "2i", 0.067, 0.5489, 0.7844], ["C", "2i", 0.0683, 0.1747, 0.9125], ["C", "2i", 0.0838, 0.4454, 0.2281], ["C", "2i", 0.1057, 0.9891, 0.7268], ["C", "2i", 0.1116, 0.2531, 0.0082], ["C", "2i", 0.1338, 0.0283, 0.2975], ["C", "2i", 0.1401, 0.7969, 0.557], ["C", "2i", 0.1726, 0.062, 0.7993], ["C", "2i", 0.1789, 0.6586, 0.9274], ["C", "2i", 0.2098, 0.8655, 0.6204], ["C", "2i", 0.2397, 0.3458, 0.1343], ["C", "2i", 0.2405, 0.4602, 0.6993], ["C", "2i", 0.2579, 0.2469, 0.023], ["C", "2i", 0.344, 0.5682, 0.8461], ["C", "2i", 0.3525, 0.0092, 0.7564], ["C", "2i", 0.371, 0.4695, 0.7308], ["H", "2i", 0.0786, 0.5087, 0.2994], ["H", "2i", 0.0838, 0.1949, 0.4414], ["H", "2i", 0.2098, 0.7148, 0.4859], ["H", "2i", 0.2513, 0.9924, 0.2687], ["H", "2i", 0.3274, 0.8292, 0.5923], ["H", "2i", 0.3375, 0.3438, 0.1451], ["H", "2i", 0.3647, 0.1803, 0.9621], ["H", "2i", 0.4347, 0.5718, 0.8662], ["H", "2i", 0.4822, 0.4082, 0.6738], ["B", "2i", 0.1992, 0.8056, 0.129], ["N", "2i", 0.0661, 0.9576, 0.2348], ["N", "2i", 0.1046, 0.7692, 0.0463], ["N", "2i", 0.497, 0.9673, 0.7199], ["Br", "2i", 0.2902, 0.3323, 0.5355], ["F", "2i", 0.2574, 0.6889, 0.212], ["F", "2i", 0.3321, 0.8332, 0.0415]]}}, "values": {"formation_energy_eV_per_atom": -0.213, "energy_above_hull_meV_per_atom": 266, "cohesive_energy_eV_per_atom": 5.62, "band_gap_eV": 1.62, "gap_is_direct": false, "least_direct_gap_eV": 1.69, "density_g_per_cm3": 1.86, "volume_Å3_per_atom": 10.42, "magnetic_order": "none", "covalent_groups_of_non_metals_per_formula_unit": {"C18H9BBrF2N3": 1}, "dimensions_of_bonding": 0, "is_polar": false, "nearest_neighbours_Å": {"C–H": 1.08, "C–N": 1.16, "C–C": 1.37, "B–F": 1.38, "C–Br": 1.9}, "neighbours": {"C1, C5, C9, C12, C13, C15, C16 and C18": "1 H at 1.08 Å and 2 C at 1.37 to 1.41 Å (C–C–C 117 to 123°)", "C2, C3, C7 and C10": "3 C at 1.38 to 1.46 Å", "C4, C6 and C11": "1 N at 1.37 to 1.40 Å and 2 C at 1.38 to 1.46 Å", "C8": "1 H at 1.08 Å, 1 N at 1.35 Å and 1 C at 1.37 Å (N–C–C 122°)", "C14": "2 C at 1.38 and 1.42 Å (121° apart) and 1 Br at 1.90 Å", "C17": "1 N at 1.16 Å and 1 C at 1.41 Å (N–C–C 179°)", "H1, H2, H3, H4, H5, H6, H7, H8 and H9": "1 C at 1.08 Å", "B": "2 F at 1.38 and 1.40 Å and 2 N at 1.52 and 1.58 Å", "N1 and N2": "2 C at 1.35 to 1.40 Å and 1 B at 1.52 to 1.58 Å", "N3": "1 C at 1.16 Å", "Br": "1 C at 1.90 Å", "F1 and F2": "1 B at 1.38 to 1.40 Å"}, "lowest_mixture_of_other_formulas": [{"formula": "C", "share_of_atoms": 0.529}, {"formula": "NH4Br", "space_group": "P-43m", "share_of_atoms": 0.176, "formation_energy_eV_per_atom": -0.6, "structure_is_from": "the Materials Project"}, {"formula": "NH4F", "space_group": "P-43m", "share_of_atoms": 0.176, "formation_energy_eV_per_atom": -0.962, "structure_is_from": "our own calculations"}, {"formula": "BNH3F3", "space_group": "Pbca", "share_of_atoms": 0.078, "formation_energy_eV_per_atom": -1.88, "structure_is_from": "the Materials Project"}, {"formula": "BN", "space_group": "P6_3/mmc", "share_of_atoms": 0.039, "formation_energy_eV_per_atom": -1.409, "structure_is_from": "the Materials Project"}], "energy_above_that_mixture_meV_per_atom": 266}, "measured": ["Measured at an unlisted temperature: a = 9.179 Å, b = 9.555 Å, c = 9.984 Å, α = 87.60°, β = 71.44° and γ = 65.18° (Cheng et al., Organic letters, 2015; COD 1518625). The relaxed volume is 5.4% smaller. In the measured cell, the relaxed fractional coordinates put every atom but H within 0.13 Å of its measured place, and every H within 0.27 Å. A measured place of H is often rough, above all where it was found with X-rays, which hardly see H and put it too near the atom that it is bonded to."], "notes_on_the_results": {"notes": ["DFT reaches this structure both by itself and after a learned potential has taken the relaxation's first steps. No distortion of lower symmetry was looked for, except any that an order of spins or orbitals brings, so the crystal may be unstable against one.", "Its volume ends 5% smaller than in the measured structure from which it began. The calculation leaves out thermal and zero-point expansion.", "The strongest bonds, judged by their lengths, form separate C₁₈H₉BN₃BrF₂ groups, and the shortest contact between those is H–H at 2.23 Å. Between atoms other than H it is C–F at 3.12 Å.", "The formation energy is relative to graphite, H₂ molecules, α-rhombohedral B, N₂ molecules, solid Br₂ and F₂ molecules.", "The NH₄F in the mixture lies 11 meV per atom below a measured form, which is in space group P6_3mc (COD 2107259).", "No moments survive from a start with parallel spins.", "The band gap is indirect, from a point near k = (0.35, 0.17, 0.16) to a point near k = (0.25, 0.29, −0.38). The least direct gap lies at a point near k = (0.17, 0.07, 0.16). Here k is in the reciprocal axes of the conventional cell.", "In our tests on crystals of molecules, so narrow a gap in r²SCAN+rVV10 was typically 25 to 40% narrower than HSE06's, which may itself be too narrow."]}, "run_times": {"relaxation_and_ground_state": ["The learned potential PET-MAD, first guess at the structure, which DFT may not use (68 atoms): 36 s on 4 vCPUs (Intel Xeon).", "r²SCAN+rVV10 single point, 2 runs (68 atoms, spin-polarised): 12 s (12 k-points) and 16 s (18 k-points) on 16 vCPUs (AMD EPYC).", "r²SCAN+rVV10 relaxation, 4 runs (68 atoms): from 13 s (18 k-points, 2 steps) to 47 s (12 k-points, 17 steps) on 16 vCPUs (AMD EPYC), summing to 2.0 min.", "r²SCAN+rVV10 single point with band energies, 3 runs (68 atoms, 18 k-points): from 18 s (bands at 30 k-points) to 44 s (bands at 45 k-points) on 16 vCPUs, summing to 94 s.", "Together these used 67 vCPU-minutes."]}}